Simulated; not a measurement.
{"formula": "CrSnO(BO3)", "space_group": "Pnma", "property": "a calculation that gave no result", "of": {"calculation": "magnetocrystalline anisotropy", "settings": {"functional": "r2SCAN", "self-consistent": false}}, "method": {"name": "magnetocrystalline anisotropy, for the crystal as relaxed in r²SCAN+U (U = 1 eV on Cr)", "program": "dft"}, "notes": ["The remaining notes are on the crystal's structure and ground state.", "In our tests on oxides, the gap in r²SCAN with a U missed measured ones by 0.5 eV on average, and was about as often too wide as too narrow.", "r²SCAN+U can choose the wrong magnetic order, or give one to a crystal that really has none."], "structure": {"cell": {"a": 7.255, "b": 5.869, "c": 7.888}, "sites": [["Cr", "4a", 0, 0, 0], ["Sn", "4c", 0.092, 0.25, 0.3607], ["B", "4c", 0.2792, 0.25, 0.7705], ["O", "4c", 0.1642, 0.25, 0.9091], ["O", "4c", 0.3978, 0.25, 0.3676], ["O", "8d", 0.162, 0.5469, 0.2012]], "relaxed_in": "r²SCAN+U (U = 1 eV on Cr)", "starting_structure": "a guess, made by putting other elements into another crystal's structure, and relaxing or resizing it with learned potentials"}, "ground_state": {"method": "r²SCAN+U", "program": "dft", "energy_above_hull_meV_per_atom": 0, "magnetic_order": "antiferromagnetic"}, "notes_on_the_results": {"notes": ["The anisotropy is not settled, since the spins' response to spin–orbit coupling comes out unstable. An unstable response may be the method's fault, or the calculated collinear order may be no minimum."]}, "run_times": {"this_calculation": ["r²SCAN single point with force-theorem magnetic anisotropy, stopped by an error, 3 runs (28 atoms, 36 k-points, spin-polarised): 47 to 87 s each on 16 vCPUs (AMD EPYC), summing to 3.1 min."]}}